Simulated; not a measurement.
{"formula": "C8H5Mn2NO8", "space_group": "P-1", "property": "refractive index and optical absorption", "method": {"name": "r²SCAN+rVV10 by independent particles, moved to HSE06's gap, without excitons, local fields, phonons or spin–orbit coupling", "program": "dft", "known_error": "We have no test on magnets, and in our tests on 54 other crystals with direct gaps over 1.2 eV, it missed the refractive index measured below the gap by 3% on average."}, "notes": ["The onsets share the error of HSE06's gap. In our tests on eight chalcogenides of divalent manganese, HSE06 missed the measured gap by 0.3 eV on average, and was about 1 eV too narrow in the one oxide.", "The remaining notes are on the crystal's structure and ground state.", "Without a U, the gap in r²SCAN+rVV10 of a compound with moments on an open d shell can be several times too narrow.", "r²SCAN+rVV10 can choose the wrong magnetic order, or give one to a crystal that really has none."], "caution": "Some of these results are doubtful; see the notes after them.", "values": {"refractive_index_at_long_wavelengths": 1.78, "electronic_permittivity": 3.16, "refractive_index_at_589_nm": 1.84, "refractive_index_at_589_nm_by_polarisation": {"at 28° from a": 1.62, "at 11° from c": 1.93, "nearly perpendicular to the ac plane": 1.95}, "birefringence_at_long_wavelengths": 0.279, "birefringence_at_589_nm": 0.324, "abbe_number": null, "onset_of_direct_absorption_at_1_per_μm_eV": 2.29, "onset_above_band_gap_eV": 0.0, "onset_of_direct_absorption_at_10_per_μm_eV": 4.84, "direct_absorption_at_589_nm_per_μm": 0, "efficiency_of_an_ideal_solar_cell_0.5_μm_thick_by_direct_absorption_percent": 10.4}, "structure": {"cell": {"a": 6.657, "b": 9.028, "c": 9.047, "alpha": 74.58, "beta": 72.44, "gamma": 70.27}, "sites": [["N", "2i", 0.1912, 0.1295, 0.4409], ["H", "2i", 0.2171, 0.5937, 0.0625], ["H", "2i", 0.3088, 0.9147, 0.7845], ["H", "2i", 0.3189, 0.758, 0.3709], ["H", "2i", 0.3557, 0.7834, 0.1133], ["H", "2i", 0.4141, 0.5933, 0.1813], ["Mn", "2i", 0.088, 0.3904, 0.3259], ["Mn", "2i", 0.2039, 0.362, 0.9322], ["C", "2i", 0.1663, 0.2347, 0.6642], ["C", "2i", 0.1997, 0.064, 0.1985], ["C", "2i", 0.2181, 0.0934, 0.5878], ["C", "2i", 0.2319, 0.011, 0.3641], ["C", "2i", 0.2891, 0.9369, 0.6651], ["C", "2i", 0.294, 0.8512, 0.4343], ["C", "2i", 0.3245, 0.8136, 0.5868], ["C", "2i", 0.393, 0.6416, 0.6643], ["O", "2i", 0.0537, 0.3665, 0.5994], ["O", "2i", 0.1239, 0.5236, 0.0894], ["O", "2i", 0.1445, 0.2156, 0.1549], ["O", "2i", 0.2223, 0.9651, 0.1188], ["O", "2i", 0.242, 0.2099, 0.7818], ["O", "2i", 0.2605, 0.5597, 0.6924], ["O", "2i", 0.422, 0.4119, 0.3031], ["O", "2i", 0.4483, 0.6761, 0.0896]], "relaxed_in": "r²SCAN+rVV10", "starting_structure": "a measured one from the Crystallography Open Database"}, "ground_state": {"method": "r²SCAN+rVV10", "program": "dft", "energy_above_hull_meV_per_atom": 155, "magnetic_order": "antiferromagnetic"}, "notes_on_the_results": {"notes": ["Every transition is moved up by 1.56 eV, which makes the least direct gap 2.29 eV, as in HSE06. That is also its band gap.", "The transition across r²SCAN+rVV10's least direct gap is forbidden or nearly so: its Kane energy 2|p|²/m is under 0.01 eV. No transition at that point up to 3.0 eV higher has a mean Kane energy of 1 eV.", "Some polarisation reaches 1 per μm at 2.29 eV, and each has done so by 3.38 eV. But they don't all reach it at once until 4.29 eV.", "Up to 9 eV, the mean ε₂, smoothed, has peaks of 0.36 at 2.6 eV, 0.82 at 5.0 eV, 4.1 at 6.2 eV and 1.8 at 7.8 eV.", "The mean index rises by 0.1332 from 656 to 486 nm, for an Abbe number of 6.3, which doesn't count, since the crystal absorbs at or near those wavelengths.", "Sunlight (AM1.5G) offers 9.2 mA/cm² above the band gap of 2.29 eV, of which a film 500 nm thick on a mirror, with no reflection at its front, absorbs 5.7. With only the radiative loss of a perfect absorber with that gap, a film's efficiency would be 10.4%. That is as uncertain as the absorption near the edge.", "The shift exceeds the gap that it corrects, so the strength of the absorption near the edge is uncertain. Where that absorption is strong, the index is uncertain too, even at long wavelengths. In a magnet one shift for all transitions is crude, and those within an ion's own shell, which colour many such crystals, are missing."]}, "run_times": {"this_property": ["HSE06 single point with band energies (96 atoms, 8 k-points, bands at 1 k-point, spin-polarised): 1.9 min on 32 vCPUs (AMD EPYC).", "r²SCAN+rVV10 single point with independent-particle optics (96 atoms, 48 k-points, 271 empty bands, spin-polarised): 2.0 h on 32 vCPUs (AMD EPYC).", "r²SCAN+rVV10 single point with independent-particle optics (96 atoms, 48 k-points, 1 k-point for the optics, 154 empty bands, spin-polarised): 5.1 min on 16 vCPUs (AMD EPYC).", "Together these used 65 vCPU-hours."]}}